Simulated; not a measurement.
{"material": "amorphous SiO₂/largely crystalline HfO₂ with an oxide layer of 50% Dy and 50% La, at 3.6×10¹⁴ cations/cm²", "family": "thinner and thicker dipole layers between amorphous silica and largely crystalline hafnia", "design": {"dopant": "La", "codopant": "Dy", "share": 50, "cations": 4}, "added_cations_1e14_per_cm2": {"Dy": 1.81, "La": 1.81}, "method": "Learned potentials made this structure. NEP89 quenched the two films, and PET-MAD relaxed them, and then, with every mass set to 25 u, melted the middle of the stack at 5000 K, held it at 3200 K for 4.5 ps, cooled it to 1400 K in 9 ps and then to 100 K, and relaxed it. r²SCAN in our DFT code at 500 eV (PAW, Γ point, dipole correction) then relaxed it for up to 12 steps, towards 0.12 eV/Å. Atoms tagged 0 stayed where the potentials put them, and those tagged 2 moved as one body. The undoped stacks' and crystalline oxides' values were calculated beforehand in our DFT code, with the same PAW files. A threshold shift is the vacuum step of a blank, which is the same stack with a layer of HfO₂, less this stack's. The learned potential is poor for open 4f shells, so it melted Y in place of Dy, and only the DFT relaxation tells the two apart. There Dy is trivalent, with its 4f electrons held in the core, so their levels are left out of the gap. The blank's layer has as many cations as this one. What HSE06 adds to the blank is taken from a blank with eight. No cell was tested for whether bonds still join the silica to the hafnia.", "check_against_measurements": "At this dose the method failed its check. With La, Al and Y, mean shifts from the blank were 0.165 V off, where predicting no shift gives 0.166, though the three came out in the measured order. From the stack with no layer, which wasn't the check's zero, they were 0.05 V off. The measured values were interpolated or scaled from other doses, and the other elements and quantities are unchecked at this one. Measured with Dy alone, in other stacks: about −0.25 V from a 1 nm cap, of which an unknown share reached the interface (Van Elshocht et al., Journal of Vacuum Science and Technology B 27, 209, 2009). Measured with La alone, in other stacks: −55 mV for each 10¹⁴/cm² (Suarez-Segovia et al., IEEE Electron Device Letters), and −0.35 V from a cap of unknown dose (Sato et al., VLSI Symposium 2008).", "limits": "There is no silicon channel, gate metal or fixed charge, and the layer was put at the interface by hand. The potentials have no explicit long-range electrostatics. PET-MAD's energies favour large dipoles more than r²SCAN's do, so it probably exaggerates differences between layers. The slab's free faces can set its gap. The melt's height is fixed by an assumed volume for each oxide, which the added thickness mostly repeats.", "note": "This is one small glass. Its step scatters from glass to glass by 0.6 to 1.2 V, depending on the layer, so only the mean of many is a prediction. A state's shares are as our DFT code divides it among the atoms, and another division would give other shares.", "caution": "Some of these results are doubtful; see the notes after them.", "zero_of_the_shifts": "The blank only adds HfO₂ to HfO₂, which should shift nothing, yet its vacuum step lies 0.21 ± 0.05 V from that of the stack with no layer, for an unknown cause. So the zero of these shifts is unsure by about that much, and those from the blank were mostly more negative than the measured ones.", "threshold_shift_of_all_cells_V": {"mean": -0.312, "standard_error": 0.072, "cells": 128, "mean_from_the_stack_with_no_layer": -0.099}, "r2SCAN": {"vacuum_step_hafnia_less_silica_eV": -0.02, "slab_gap_eV": 4.23, "highest_filled_state_shares": {"O": 0.96, "Si": 0.0, "Hf": 0.04, "Dy": 0.0, "La": 0.0}, "lowest_empty_state_shares": {"O": 0.72, "Si": 0.19, "Hf": 0.05, "Dy": 0.03, "La": 0.02}, "threshold_shift_V": -1.595, "largest_force_left_eV_per_angstrom": 0.12, "dopants": {"Dy": {"effective_coordination_number": 4.91, "oxygen_bond_angstrom": 2.274, "share_of_its_oxygens_on_Si": 0.5, "share_of_its_oxygens_on_Hf": 1.0}, "La": {"effective_coordination_number": 4.96, "oxygen_bond_angstrom": 2.41, "share_of_its_oxygens_on_Si": 0.36, "share_of_its_oxygens_on_Hf": 0.91}}, "Si_O_Si_bridges": 41, "oxygens_on_one_Si": 14, "O_O_bonds": 0}, "structure_from_the_learned_potentials": {"cell_angstrom": [10.5, 10.5, 28.0], "elements": "O O Si O O O O Si O O O Si O O O Si O Si Si O O O O O O O Si O Si Si O O O Si O O Si O Si O Si O O O O Si O O Si O Si O O O O Si O O Si O O Si Si O O Si Si O Si Si O O O O Hf O O O O O O O O O Hf Hf O Hf Hf O O Hf O Hf O O O Hf O Hf Hf O O O O O O Hf Hf O O O Hf Hf O O Hf O Hf O O Hf O O O Hf O O O O Hf Hf O Hf O O O Hf O O O O Hf Hf O Dy O Dy La O O O O La", "tags": "1000100110000110010010110010011010101111100110011111001110000100111100112212111222122212111221121121212122212211121212112222122111122211211121211111111111", "positions_angstrom": [[6.341, 9.126, 9.906], [10.329, 9.98, 5.487], [3.38, 1.358, 6.19], [6.757, 5.049, 8.384], [0.925, 9.28, 9.819], [6.169, 8.656, 5.686], [4.841, 9.188, 7.869], [2.727, 7.746, 13.24], [7.231, 5.502, 12.42], [3.032, 5.545, 5.261], [8.821, 7.913, 5.562], [7.364, 7.682, 6.23], [7.902, 3.769, 6.415], [7.986, 7.247, 10.413], [3.396, 2.065, 10.527], [0.332, 0.782, 6.305], [10.494, 8.426, 7.595], [4.258, 2.073, 9.167], [10.331, 9.633, 8.684], [9.469, 2.91, 8.411], [9.397, 3.596, 11.004], [4.723, 3.605, 9.011], [5.615, 6.034, 10.471], [5.418, 0.945, 9.35], [10.488, 4.592, 6.706], [1.016, 7.548, 5.296], [10.363, 3.34, 9.708], [3.54, 8.05, 5.924], [9.413, 3.357, 6.85], [6.784, 6.725, 11.446], [9.626, 1.106, 15.475], [0.295, 0.471, 7.908], [0.87, 2.197, 10.245], [10.304, 8.426, 5.965], [2.342, 8.907, 14.353], [1.853, 0.997, 5.869], [2.211, 9.411, 10.786], [8.309, 8.576, 16.77], [4.916, 3.425, 14.674], [10.081, 3.131, 13.612], [2.033, 1.803, 11.319], [9.912, 2.078, 5.983], [6.963, 6.157, 5.926], [6.51, 3.642, 10.762], [0.781, 4.608, 9.189], [3.625, 4.202, 6.028], [1.872, 6.428, 7.427], [2.364, 8.125, 11.704], [7.665, 8.409, 9.307], [3.616, 9.642, 10.034], [5.851, 4.606, 9.643], [1.852, 0.217, 11.691], [3.558, 1.579, 7.797], [3.666, 2.724, 5.338], [6.952, 1.328, 17.58], [5.03, 9.865, 9.309], [7.607, 2.93, 12.965], [4.324, 0.111, 5.723], [2.386, 6.914, 5.943], [5.187, 4.408, 6.395], [7.48, 7.823, 7.829], [7.985, 7.447, 15.65], [4.714, 9.126, 6.267], [2.556, 3.998, 7.251], [6.435, 7.362, 15.295], [9.116, 2.745, 12.373], [6.574, 4.014, 12.34], [5.182, 3.843, 13.096], [6.7, 4.818, 6.772], [1.29, 4.928, 7.663], [8.978, 7.735, 14.374], [8.852, 9.542, 9.36], [6.404, 5.672, 22.674], [1.154, 8.426, 20.914], [9.9, 5.204, 17.348], [1.146, 5.698, 20.722], [6.734, 6.63, 18.36], [1.884, 2.367, 12.814], [0.894, 3.857, 16.913], [4.658, 8.428, 20.902], [4.656, 0.453, 20.717], [6.404, 0.422, 22.67], [4.399, 10.042, 13.106], [2.901, 5.673, 22.668], [9.906, 9.546, 21.211], [8.152, 1.709, 22.307], [9.885, 9.322, 19.114], [8.153, 6.958, 22.304], [0.477, 0.537, 16.936], [2.098, 1.359, 17.822], [9.955, 4.045, 19.13], [4.654, 1.711, 22.3], [4.652, 3.176, 20.911], [5.55, 8.663, 14.072], [2.864, 4.185, 19.1], [9.904, 8.111, 22.739], [1.706, 0.966, 15.251], [8.087, 8.07, 18.684], [6.402, 8.113, 22.726], [1.09, 8.201, 18.666], [4.654, 6.963, 22.295], [1.516, 6.706, 13.634], [6.402, 2.863, 22.735], [4.955, 1.785, 14.836], [1.15, 3.174, 20.911], [9.901, 5.669, 22.674], [8.16, 8.423, 20.914], [0.498, 8.019, 14.94], [9.899, 4.293, 21.204], [9.9, 2.861, 22.732], [2.772, 9.356, 19.075], [7.124, 10.144, 14.193], [3.921, 5.822, 18.658], [2.9, 4.294, 21.204], [8.416, 3.632, 17.097], [2.907, 8.112, 22.725], [0.329, 1.106, 13.798], [9.907, 0.42, 22.683], [8.145, 2.472, 18.702], [6.513, 9.352, 19.094], [2.901, 2.862, 22.731], [2.907, 9.545, 21.2], [8.159, 0.447, 20.726], [4.655, 5.698, 20.718], [4.646, 9.716, 15.852], [1.152, 1.709, 22.303], [2.908, 0.421, 22.668], [6.644, 8.033, 12.394], [6.613, 3.903, 18.996], [4.723, 5.221, 17.08], [1.236, 2.941, 18.648], [6.404, 4.294, 21.205], [8.15, 3.17, 20.911], [1.151, 6.96, 22.303], [2.402, 6.818, 18.101], [10.022, 1.62, 18.33], [8.151, 5.697, 20.722], [6.673, 4.946, 17.224], [10.447, 9.643, 13.662], [0.804, 9.036, 16.752], [1.149, 0.451, 20.722], [9.908, 6.841, 18.507], [6.41, 9.546, 21.2], [3.57, 0.3, 14.641], [3.484, 3.973, 15.044], [8.48, 9.435, 12.793], [6.29, 3.748, 15.49], [7.33, 1.592, 15.46], [4.732, 10.42, 18.209], [4.21, 7.24, 13.475], [9.313, 1.122, 12.262], [0.398, 6.257, 15.906], [8.291, 5.952, 16.262], [1.452, 4.487, 14.589]]}, "structure_after_r2SCAN": {"cell_angstrom": [10.5, 10.5, 28.0], "elements": "O O Si O O O O Si O O O Si O O O Si O Si Si O O O O O O O Si O Si Si O O O Si O O Si O Si O Si O O O O Si O O Si O Si O O O O Si O O Si O O Si Si O O Si Si O Si Si O O O O Hf O O O O O O O O O Hf Hf O Hf Hf O O Hf O Hf O O O Hf O Hf Hf O O O O O O Hf Hf O O O Hf Hf O O Hf O Hf O O Hf O O O Hf O O O O Hf Hf O Hf O O O Hf O O O O Hf Hf O Dy O Dy La O O O O La", "tags": "1000100110000110010010110010011010101111100110011111001110000100111100112212111222122212111221121121212122212211121212112222122111122211211121211111111111", "positions_angstrom": [[6.348, 9.108, 9.901], [10.329, 9.98, 5.487], [3.38, 1.358, 6.19], [6.757, 5.049, 8.384], [0.935, 9.285, 9.805], [6.169, 8.656, 5.686], [4.841, 9.188, 7.869], [2.79, 7.622, 13.142], [7.263, 5.422, 12.385], [3.032, 5.545, 5.261], [8.821, 7.913, 5.562], [7.364, 7.682, 6.23], [7.902, 3.769, 6.415], [7.996, 7.189, 10.374], [3.408, 2.044, 10.521], [0.332, 0.782, 6.305], [10.494, 8.426, 7.595], [4.271, 2.066, 9.167], [10.331, 9.633, 8.684], [9.469, 2.91, 8.411], [9.438, 3.542, 11.016], [4.723, 3.605, 9.011], [5.619, 5.992, 10.471], [5.438, 0.941, 9.333], [10.488, 4.592, 6.706], [1.016, 7.548, 5.296], [10.382, 3.311, 9.704], [3.54, 8.05, 5.924], [9.413, 3.357, 6.85], [6.812, 6.654, 11.428], [9.642, 0.91, 15.429], [0.295, 0.471, 7.908], [0.89, 2.147, 10.198], [10.304, 8.426, 5.965], [2.388, 8.76, 14.263], [1.853, 0.997, 5.869], [2.229, 9.385, 10.772], [8.497, 8.331, 16.596], [4.943, 3.264, 14.597], [10.062, 2.992, 13.62], [2.036, 1.772, 11.298], [9.912, 2.078, 5.983], [6.963, 6.157, 5.926], [6.543, 3.592, 10.717], [0.79, 4.588, 9.186], [3.625, 4.202, 6.028], [1.872, 6.428, 7.427], [2.398, 8.056, 11.62], [7.669, 8.383, 9.313], [3.618, 9.661, 10.006], [5.863, 4.58, 9.641], [1.878, 0.186, 11.694], [3.558, 1.579, 7.797], [3.666, 2.724, 5.338], [6.986, 1.151, 17.483], [5.044, 9.862, 9.31], [7.616, 2.835, 12.914], [4.324, 0.111, 5.723], [2.386, 6.914, 5.943], [5.187, 4.408, 6.395], [7.48, 7.823, 7.829], [8.079, 7.222, 15.481], [4.714, 9.126, 6.267], [2.556, 3.998, 7.251], [6.511, 7.218, 15.199], [9.13, 2.639, 12.351], [6.598, 3.936, 12.304], [5.192, 3.762, 13.037], [6.7, 4.818, 6.772], [1.29, 4.928, 7.663], [9.038, 7.547, 14.184], [8.856, 9.519, 9.362], [6.48, 5.418, 22.552], [1.23, 8.172, 20.792], [9.946, 5.028, 17.218], [1.222, 5.444, 20.6], [7.02, 6.414, 18.218], [1.876, 2.363, 12.773], [0.925, 3.676, 16.792], [4.734, 8.173, 20.78], [4.732, 0.198, 20.595], [6.48, 0.167, 22.548], [4.424, 9.9, 13.021], [2.978, 5.419, 22.546], [9.983, 9.291, 21.089], [8.228, 1.454, 22.185], [10.005, 9.163, 18.954], [8.229, 6.703, 22.182], [0.478, 0.296, 16.892], [2.098, 1.132, 17.73], [10.001, 3.843, 19.004], [4.73, 1.456, 22.179], [4.729, 2.922, 20.79], [5.6, 8.552, 14.036], [2.95, 3.892, 18.966], [9.98, 7.856, 22.617], [1.723, 0.783, 15.176], [8.221, 7.929, 18.54], [6.478, 7.859, 22.604], [1.189, 7.977, 18.541], [4.73, 6.708, 22.174], [1.585, 6.565, 13.51], [6.478, 2.608, 22.613], [5.003, 1.626, 14.696], [1.226, 2.919, 20.789], [9.977, 5.414, 22.552], [8.236, 8.168, 20.792], [0.543, 7.858, 14.828], [9.975, 4.038, 21.082], [9.976, 2.606, 22.61], [2.881, 9.098, 18.95], [7.173, 10.027, 14.129], [3.938, 5.566, 18.57], [2.976, 4.04, 21.082], [8.459, 3.414, 16.975], [2.983, 7.858, 22.603], [0.335, 0.976, 13.782], [9.983, 0.166, 22.561], [8.201, 2.288, 18.603], [6.586, 9.131, 18.959], [2.977, 2.608, 22.609], [2.983, 9.291, 21.078], [8.235, 0.192, 20.604], [4.731, 5.443, 20.596], [4.673, 9.568, 15.738], [1.228, 1.455, 22.181], [2.984, 0.167, 22.546], [6.68, 7.965, 12.344], [6.656, 3.707, 18.885], [4.832, 5.158, 16.989], [1.268, 2.746, 18.519], [6.48, 4.04, 21.084], [8.226, 2.915, 20.789], [1.227, 6.705, 22.181], [2.415, 6.525, 17.992], [10.044, 1.423, 18.248], [8.227, 5.443, 20.6], [6.758, 4.767, 17.117], [10.487, 9.52, 13.578], [0.908, 8.82, 16.64], [1.225, 0.196, 20.6], [10.002, 6.647, 18.398], [6.486, 9.291, 21.078], [3.593, 0.161, 14.545], [3.529, 3.782, 15.053], [8.52, 9.329, 12.718], [6.321, 3.574, 15.404], [7.382, 1.482, 15.385], [4.803, 10.263, 18.118], [4.276, 7.118, 13.368], [9.327, 1.023, 12.196], [0.445, 6.1, 15.784], [8.369, 5.701, 16.03], [1.516, 4.352, 14.483]]}, "notes_on_the_results": {"known_limit": "Where our DFT code holds a lanthanide's 4f shell in the core, it uses pslibrary's PAW files with an added f projector. That projector was set by agreement with VASP, so a repeat in VASP isn't wholly independent. "}, "run_times": ["melt and quench of 2 cells with the learned potential PET-MAD, 64 runs (154 atoms): 1,974 to 5,751 s each on 4 vCPUs (AMD EPYC, Intel Xeon).", "r²SCAN relaxation in our DFT code, 128 runs (154 atoms): 101 to 719 s each on 16 vCPUs (AMD EPYC, Intel Xeon).", "HSE06 single point in our DFT code, 4 runs (154 atoms): 476 to 935 s each on 16 vCPUs (AMD EPYC, Intel Xeon)."]}